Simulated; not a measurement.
{"material": "amorphous Si₈₈Ti₁₂ oxide", "nominal_atomic_percent": {"O": 66.67, "Si": 29.33, "Ti": 4.0}, "how_its_cells_were_made": "The learned potential PET-MAD-S 1.6 cooled 6 melts of about 99 atoms (starting temperature 4200 to 4500 K) at 91 to 99 K/ps, with its pressure corrected to DFT's, to 45% of their starting temperature, and then to 300 K in a few ps. VASP, in r²SCAN+rVV10 without spin, then relaxed each glass's atoms and volume at 0 K. Springs kept the hot anions from pairing. So fast a quench leaves more disorder than a real glass has, and the composition may really crystallise or unmix.", "cell": "Number 1 of 6. One cell's values scatter about the glass's.", "atoms_in_the_cell": {"O": 66, "Si": 29, "Ti": 4}, "structure": {"method": "A learned potential's quench, last relaxed in r²SCAN+rVV10 by our DFT code.", "cubic_cell_side_angstrom": 11.233, "positions_angstrom": {"O": [[4.79, 7.59, 2.53], [7.81, 1.46, 10.45], [3.97, 6.13, 9.21], [11.2, 0.62, 3.76], [5.27, 0.87, 9.85], [8.12, 3.36, 8.74], [1.97, 4.5, 6.05], [10.78, 11.11, 1.08], [5.54, 5.83, 0.81], [6.83, 8.1, 0.8], [4.23, 5.82, 6.35], [1.06, 0.79, 6.28], [6.96, 10.19, 10.45], [10.31, 0.37, 9.68], [1.9, 0.49, 2.05], [4.53, 3.72, 8.11], [9.6, 9.22, 10.88], [11.05, 2.34, 1.88], [4.41, 4.01, 10.64], [3.37, 5.35, 3.94], [4.47, 1.3, 3.02], [3.13, 10.7, 10.58], [2.16, 4.22, 9.17], [0.33, 5.59, 4.34], [11.22, 7.32, 1.1], [3.68, 1.39, 7.04], [8.31, 6.01, 7.63], [7.33, 7.81, 9.32], [10.59, 8.27, 5.6], [0.15, 2.95, 5.01], [0.44, 2.31, 8.25], [7.07, 4.01, 10.97], [0.35, 4.73, 0.96], [5.72, 9.94, 5.23], [8.17, 9.36, 6.39], [3.9, 8.08, 5.07], [10.47, 10.42, 7.15], [10.47, 4.91, 6.54], [3.47, 10.31, 3.64], [1.02, 6.58, 10.3], [6.19, 0.74, 1.09], [6.32, 7.48, 5.91], [9.75, 7.34, 3.08], [2.81, 1.79, 9.43], [8.1, 3.81, 6.2], [4.59, 8.1, 7.64], [5.01, 8.38, 10.22], [0.84, 2.58, 10.81], [4.37, 3.39, 5.55], [2.63, 8.45, 9.22], [9.47, 6.51, 10.06], [3.79, 1.67, 0.61], [9.74, 8.14, 8.12], [1.65, 7.87, 3.5], [2.47, 6.26, 1.39], [8.58, 6.09, 5.0], [7.67, 8.52, 4.01], [0.7, 9.64, 10.35], [8.97, 1.49, 7.23], [9.58, 3.33, 11.07], [7.22, 6.35, 2.73], [3.19, 10.3, 6.17], [2.36, 1.54, 4.33], [5.54, 3.31, 1.68], [1.88, 10.85, 8.3], [6.3, 2.14, 7.06]], "Si": [[7.84, 2.66, 7.31], [3.75, 4.54, 9.27], [4.11, 9.7, 4.99], [0.29, 0.82, 2.15], [2.12, 9.91, 9.6], [5.06, 1.78, 1.62], [6.59, 8.62, 10.52], [8.88, 5.23, 6.34], [0.82, 1.51, 4.83], [10.56, 10.49, 10.83], [3.74, 0.96, 10.42], [3.04, 0.58, 3.21], [6.97, 8.89, 5.41], [2.51, 0.28, 6.95], [1.05, 6.14, 0.63], [4.76, 7.31, 6.26], [3.46, 4.73, 5.43], [8.3, 7.04, 3.71], [8.17, 3.04, 10.32], [4.74, 2.63, 6.95], [5.64, 4.31, 0.41], [1.51, 2.75, 9.37], [4.06, 7.72, 9.11], [11.02, 3.28, 0.56], [0.43, 4.48, 5.51], [6.58, 0.48, 10.76], [6.09, 7.02, 1.75], [9.75, 9.05, 6.76], [8.67, 7.09, 8.78]], "Ti": [[3.12, 6.89, 2.97], [10.75, 7.7, 10.63], [11.23, 7.37, 4.11], [10.53, 0.84, 7.92]]}}, "density": {"method": "The volume that VASP's r²SCAN+rVV10 gave after the learned potential's quench.", "known_error": "It was 4% from the measured density (root mean square) in 45 oxide glasses and dense films.", "g_per_cm3": 2.42}, "thermal_conductivity": {"method": "Calculated by the harmonic theory of Allen and Feldman, in r²SCAN+rVV10 without spin, by our plane-wave PAW DFT code. That relaxed the cell's atoms again at its volume, to 0.003 eV/Å, and found its force constants by perturbation theory, at 500 eV and Γ. They were interpolated to 4×4×4 wavevectors, with the long-ranged forces of the Born charges. A mode's diffusivity sums its couplings to the others by the heat flux, and we gave that sum's delta function a Gaussian's standard deviation of 1.5 meV, which is four spacings of the lower half of the modes. The modes have Bose–Einstein statistics, and the structure is frozen at every temperature. Anharmonicity, the long free paths of sound waves, any electrons' heat and a film's interfaces are left out.", "known_error": "It usually reads low, and it failed its check on films. For about 55 bulk oxide glasses at room temperature, it gave a median 0.8 of the measured value, and 0.65 to 1.1 for eight in ten. About a quarter of those were measured as diffusivities, which we multiplied by our own heat capacities. For 19 oxide and nitride films the median was 0.8 too, but that range was 0.5 to 1.6, and it predicted the changes between one laboratory's films no better than assuming none. In–Zn and In–Ga–Zn oxides read 0.45 to 0.75, and no oxide of Hf or Zr could be checked. Other temperatures are nearly unchecked, and the cold values can be much lower still, as Si₃N₄'s was at 100 K.", "at_300_k_w_per_m_k": 0.931, "along_x_y_and_z_at_300_k_w_per_m_k": [1.02, 0.962, 0.811], "by_temperature_w_per_m_k": {"100 K": 0.462, "150 K": 0.645, "200 K": 0.771, "250 K": 0.862, "300 K": 0.931, "400 K": 1.03, "500 K": 1.09, "600 K": 1.13}}, "dielectric_response": {"method": "Perturbation theory in r²SCAN+rVV10 by our DFT code, on a shifted 2×2×2 mesh, with the ions' part from the harmonic modes at Γ. One soft mode can dominate that part in a cell.", "known_error": "These weren't themselves checked against measurements. In 356 oxide cells both constants were a median 2% above those of a method in VASP, whose static constant erred by about 25% against measured oxides. That one was 1.6 to 1.8 times too high for five of nine films with much La or Zr, and only 0.4 to 0.6 of the four highest measured constants, those of Nb₂O₅, SrTa₂O₆, LaLuO₃ and a bismuth borate.", "electronic_dielectric_constant": 2.41, "static_dielectric_constant": 4.67, "mean_born_charges_e": {"O": -1.7, "Si": 3.33, "Ti": 3.92}}, "run_times": ["r²SCAN+rVV10 relaxation, perturbation theory with a field and Allen–Feldman sums in our DFT code (99 atoms): 440 s on 16 vCPUs (AMD EPYC)."]}